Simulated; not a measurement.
{"formula": "La4AgN2", "space_group": "Cmcm", "property": "magnetic ground state among collinear orders", "method": {"name": "r²SCAN", "program": "dft", "known_error": "On metals with no moment on V to Ni or in an f shell in our tests, it told rightly whether a magnet has a net moment or is an antiferromagnet in 4 of 7, gave moments to 7 of 18 that have no magnetic order, and made weak magnets' moments several times too large. Its competing phases and elements may have used any of our builds. Put on one zero, their energies agreed within 0.13 meV per atom in nine of ten, but about one magnetic run in fifty ended in another state."}, "notes": ["The moments are spins alone, and a site's is that within a sphere whose radius is about 0.4 of its atom's shortest bond.", "A label such as La2 counts that element's sites, in the structure's order.", "The polarisation is averaged over about 0.1 eV.", "r²SCAN can give a metal moments that are too large, or that the real one lacks, and can choose the wrong order."], "caution": "Some of these results are doubtful; see the notes after them.", "values": {"magnetic_order": "ferromagnetic", "kind_of_order_is_decided_in_this_method": false, "net_moment_μB_per_formula_unit": 0.9, "magnetisation_T": 0.062, "site_moments_μB": {"La2": 0.13, "La3": 0.04}, "spin_polarisation_at_fermi_level_percent": 22, "list_of_orders": [{"order": "parallel spins with another filling of the orbitals", "energy_meV_per_magnetic_atom": -5.5}, {"order": "parallel spins", "energy_meV_per_magnetic_atom": 0}, {"order": "no moments", "energy_meV_per_magnetic_atom": 64}]}, "structure": {"cell": {"a": 3.762, "b": 12.811, "c": 14.029}, "sites": [["La", "4a", 0, 0, 0], ["La", "4c", 0, 0.4267, 0.25], ["La", "8f", 0, 0.2592, 0.6058], ["Ag", "4c", 0, 0.1127, 0.25], ["N", "8f", 0, 0.3592, 0.0482]], "relaxed_in": "r²SCAN", "starting_structure": "a calculated one from the Alexandria database"}, "ground_state": {"method": "r²SCAN", "program": "dft", "energy_above_hull_meV_per_atom": 94}, "notes_on_the_results": {"notes": ["By their coarse meshes of k-points, the list's energies can be several meV off.", "The magnetic order is undecided, since a rougher run with opposed spins, which are slight within the atomic spheres, ended near or below parallel spins and wasn't followed up. The values are for the lowest of the other states.", "No state is clearly lower than this one, of those found from seven collinear starts. The list's distances and energies, per magnetic atom, are from rougher runs with fewer k-points, on the structure relaxed from parallel spins. With the two compared states relaxed and with the full k-points, the best other state lies 51 meV per magnetic atom higher. Most of the moment lies outside the spheres of the atoms that count as magnetic, so these energies aren't couplings between those atoms' spins. One rougher run, whose opposed spins are slight within the atomic spheres, ended 0.4 meV per magnetic atom below parallel spins, and isn't counted among the other states. So parallel spins may lead by less or not at all. The atoms that count as magnetic here are 1/4 of the La."]}}